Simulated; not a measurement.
{"series": "SiH3CH2CHCH2* → CH2CHCH2* + SiH3*, on the clean faces of conductors", "what_changes": "the face", "about": "These values are gathered from the members' own records, and the series may have further members that aren't given here. A pair of members is compared in the methods that have both. The methods disagree on it if two put it in opposite orders, each by more than any stated margin, and it's otherwise too close to tell if one is within that margin. Signs are counted likewise. A percentage is null where the mean size is within the margin. Agreement between methods doesn't show that they're right.", "quantities": [{"quantity": "the reaction's energy, in eV", "methods_and_checks": ["Plane-wave PAW DFT. rev-vdW-DF2 made the structures and vibrations, from starts that learned potentials proposed, and r²SCAN+rVV10, optB88-vdW and RPBE are single points on those structures. optB88-vdW is close kin to rev-vdW-DF2, so their agreement shows little, and RPBE has no dispersion, so it binds large fragments too weakly. A star marks what is adsorbed. Each fragment is alone in its cell on a clean face, where a film that grows is crowded and rough. Energies are electronic, with no zero-point energy unless they say so. Against 9 binding energies of H, O and small molecules on Ru, Rh and Ir, derived from measurements, the mean absolute error was 0.33 eV (29% of the mean size) in rev-vdW-DF2, 0.49 (43%) in r²SCAN+rVV10, 0.33 (29%) in optB88-vdW and 0.29 (25%) in RPBE. In rev-vdW-DF2, all of them were too strong. RPBE's error is mostly that of NH₃ and two alkanes, which it binds too weakly or not at all. In rev-vdW-DF2, 7 differences between them of over 0.2 eV (0.61 on average) were 25% off, and 100% had the right sign. So rev-vdW-DF2 missed our pass mark (0.2 eV and 25%, with differences under 50% off and 85% right in sign). Trends between faces are barely tested. No measured case had a halogen, a precursor or a large ligand, or was on Mo or a compound."], "members": [{"member": "CoSi(100)", "rev-vdW-DF2": -0.19, "r²SCAN+rVV10": -0.3, "optB88-vdW": -0.12, "RPBE": -0.1}, {"member": "CoSi₂(110)", "note": "SiH3CH2CHCH2* is taken as it lands from the gas, with no full bond from its Si to the slab. A form with one may be much lower, and may be the one in which it lands on another face.", "rev-vdW-DF2": -0.55, "r²SCAN+rVV10": -0.84, "optB88-vdW": -0.31, "RPBE": -0.23}, {"member": "CoSi₂(111)", "note": "SiH3CH2CHCH2* is taken as it lands from the gas, with no full bond from its Si to the slab. A form with one may be much lower, and may be the one in which it lands on another face.", "rev-vdW-DF2": -0.78, "r²SCAN+rVV10": -0.94, "optB88-vdW": -0.68, "RPBE": -0.57}, {"member": "IrSi(011)", "note": "SiH3CH2CHCH2* is taken as it lands from the gas, with no full bond from its Si to the slab. A form with one may be much lower, and may be the one in which it lands on another face. SiH3CH2CHCH2* has a pose 0.16 eV lower in rev-vdW-DF2 that counts as broken, though its Si–H distance is only 1.95 Å, so its energy depends on where a bond is taken to end.", "rev-vdW-DF2": -1.39, "r²SCAN+rVV10": -1.68, "optB88-vdW": -1.18, "RPBE": -1.17}, {"member": "MnP-type RhSi(011)", "note": "SiH3CH2CHCH2* is taken as it lands from the gas, with no full bond from its Si to the slab. A form with one may be much lower, and may be the one in which it lands on another face.", "rev-vdW-DF2": -0.98, "r²SCAN+rVV10": -1.1, "optB88-vdW": -0.81, "RPBE": -0.8}, {"member": "NiSi(010)", "note": "SiH3* has a pose 0.10 eV lower in rev-vdW-DF2 that counts as broken, though its Si–H distance is only 2.08 Å, so its energy depends on where a bond is taken to end.", "rev-vdW-DF2": 0.35, "r²SCAN+rVV10": 0.31, "optB88-vdW": 0.32, "RPBE": 0.34}, {"member": "NiSi(111)", "note": "SiH3CH2CHCH2* is taken as it lands from the gas, with no full bond from its Si to the slab. A form with one may be much lower, and may be the one in which it lands on another face.", "rev-vdW-DF2": -1.02, "r²SCAN+rVV10": -1.19, "optB88-vdW": -0.97, "RPBE": -0.92}, {"member": "NiSi₂(111)", "note": "SiH3CH2CHCH2* is taken as it lands from the gas, with no full bond from its Si to the slab. A form with one may be much lower, and may be the one in which it lands on another face.", "rev-vdW-DF2": -0.43, "r²SCAN+rVV10": -0.51, "optB88-vdW": -0.42, "RPBE": -0.25}, {"member": "PtSi(011)", "note": "SiH3CH2CHCH2* is taken as it lands from the gas, with no full bond from its Si to the slab. A form with one may be much lower, and may be the one in which it lands on another face.", "rev-vdW-DF2": -0.53, "r²SCAN+rVV10": -0.67, "optB88-vdW": -0.43, "RPBE": -0.48}, {"member": "δ-Ni₂Si(100)", "rev-vdW-DF2": -0.18, "r²SCAN+rVV10": -0.25, "optB88-vdW": -0.08, "RPBE": -0.1}], "agreement": {"margin": 0.05, "all methods but RPBE": {"on_each_member's_sign": {"agree": 10, "disagree": 0}, "on_each_pair's_order": {"agree": 40, "disagree": 2, "too_close_to_tell": 3}}, "all methods": {"on_each_member's_sign": {"agree": 10, "disagree": 0}, "on_each_pair's_order": {"agree": 40, "disagree": 2, "too_close_to_tell": 3}}, "r²SCAN+rVV10 against rev-vdW-DF2": {"on_each_member's_sign": {"agree": 10, "disagree": 0}, "on_each_pair's_order": {"agree": 42, "disagree": 0, "too_close_to_tell": 3}, "mean_difference": -0.147, "mean_absolute_difference_as_percent_of_the_mean_size": 23.0, "mean_absolute_difference_in_changes_between_members_as_percent_of_their_mean_size": 16.6}, "optB88-vdW against rev-vdW-DF2": {"on_each_member's_sign": {"agree": 10, "disagree": 0}, "on_each_pair's_order": {"agree": 40, "disagree": 1, "too_close_to_tell": 4}, "mean_difference": 0.102, "mean_absolute_difference_as_percent_of_the_mean_size": 16.9, "mean_absolute_difference_in_changes_between_members_as_percent_of_their_mean_size": 17.0}, "RPBE against rev-vdW-DF2": {"on_each_member's_sign": {"agree": 10, "disagree": 0}, "on_each_pair's_order": {"agree": 41, "disagree": 0, "too_close_to_tell": 4}, "mean_difference": 0.142, "mean_absolute_difference_as_percent_of_the_mean_size": 22.5, "mean_absolute_difference_in_changes_between_members_as_percent_of_their_mean_size": 19.4}}}, {"quantity": "the barrier, as the rise from the reactants to the highest of them, the top and the products, in eV", "methods_and_checks": ["Plane-wave PAW DFT. rev-vdW-DF2 made the structures and vibrations, from starts that learned potentials proposed, and r²SCAN+rVV10, optB88-vdW and RPBE are single points on those structures. optB88-vdW is close kin to rev-vdW-DF2, so their agreement shows little, and RPBE has no dispersion, so it binds large fragments too weakly. A star marks what is adsorbed. Each fragment is alone in its cell on a clean face, where a film that grows is crowded and rough. Energies are electronic, with no zero-point energy unless they say so. Against 15 barriers of small molecules on Ru, Rh, Ir and NiAl, derived from measurements (three are those of functionals that match molecular beams, one of them RPBE), the mean absolute error was 0.41 eV (46% of the mean size) in rev-vdW-DF2, 0.50 (55%) in r²SCAN+rVV10, 0.35 (39%) in optB88-vdW and 0.16 (18%) in RPBE. On average rev-vdW-DF2 put the 7 from the gas 0.56 eV (77%) too low, the 5 splittings on the surface 0.29 eV (31%) too low and the 3 recombinations 0.28 eV (22%) too high. In rev-vdW-DF2, 29 differences between them of over 0.2 eV (0.87 on average) were 58% off, and 86% had the right sign. So rev-vdW-DF2 missed our pass mark (0.2 eV and 25%, with differences under 50% off and 85% right in sign). RPBE met it. Trends between faces are barely tested. No measured case had a halogen, a precursor or a large ligand, or was on Mo or a silicide."], "members": [{"member": "CoSi(100)", "note": "On PET-MAD the molecule broke as it landed in 34 of 112 tries, so it probably also has a faster way to split than this one.", "r²SCAN+rVV10": 1.16, "optB88-vdW": 1.07, "RPBE": 0.99}, {"member": "CoSi₂(110)", "note": "On the lowest proposed path DFT couldn't converge this step's saddle, so the barrier is only an estimate, which may be too high or too low. SiH3CH2CHCH2* is taken as it lands from the gas, with no full bond from its Si to the slab. A form with one may be much lower, and may be the one in which it lands on another face. On PET-MAD the molecule broke as it landed in 51 of 112 tries, so it probably also has a faster way to split than this one.", "rev-vdW-DF2": 1.01, "r²SCAN+rVV10": 0.89, "optB88-vdW": 1.23, "RPBE": 1.31}, {"member": "CoSi₂(111)", "note": "SiH3CH2CHCH2* is taken as it lands from the gas, with no full bond from its Si to the slab. A form with one may be much lower, and may be the one in which it lands on another face.", "rev-vdW-DF2": 1.18, "r²SCAN+rVV10": 1.29, "optB88-vdW": 1.19, "RPBE": 1.42}, {"member": "IrSi(011)", "note": "SiH3CH2CHCH2* is taken as it lands from the gas, with no full bond from its Si to the slab. A form with one may be much lower, and may be the one in which it lands on another face. SiH3CH2CHCH2* has a pose 0.16 eV lower in rev-vdW-DF2 that counts as broken, though its Si–H distance is only 1.95 Å, so its energy depends on where a bond is taken to end. On PET-MAD the molecule broke as it landed in 24 of 112 tries, so it probably also has a faster way to split than this one.", "rev-vdW-DF2": 1.28, "r²SCAN+rVV10": 1.29, "optB88-vdW": 1.41, "RPBE": 1.52}, {"member": "MnP-type RhSi(011)", "note": "SiH3CH2CHCH2* is taken as it lands from the gas, with no full bond from its Si to the slab. A form with one may be much lower, and may be the one in which it lands on another face. On PET-MAD the molecule broke as it landed in 7 of 56 tries, so it probably also has a faster way to split than this one.", "rev-vdW-DF2": 1.6, "r²SCAN+rVV10": 1.7, "optB88-vdW": 1.71, "RPBE": 1.8}, {"member": "NiSi(010)", "note": "SiH3* has a pose 0.10 eV lower in rev-vdW-DF2 that counts as broken, though its Si–H distance is only 2.08 Å, so its energy depends on where a bond is taken to end. ", "rev-vdW-DF2": 1.54, "r²SCAN+rVV10": 1.69, "optB88-vdW": 1.49, "RPBE": 1.37}, {"member": "NiSi(111)", "note": "SiH3CH2CHCH2* is taken as it lands from the gas, with no full bond from its Si to the slab. A form with one may be much lower, and may be the one in which it lands on another face. ", "rev-vdW-DF2": 1.54, "r²SCAN+rVV10": 1.67, "optB88-vdW": 1.57, "RPBE": 1.53}, {"member": "NiSi₂(111)", "note": "SiH3CH2CHCH2* is taken as it lands from the gas, with no full bond from its Si to the slab. A form with one may be much lower, and may be the one in which it lands on another face.", "rev-vdW-DF2": 1.11, "r²SCAN+rVV10": 1.17, "optB88-vdW": 1.16, "RPBE": 1.26}, {"member": "PtSi(011)", "note": "SiH3CH2CHCH2* is taken as it lands from the gas, with no full bond from its Si to the slab. A form with one may be much lower, and may be the one in which it lands on another face.", "rev-vdW-DF2": 1.03, "r²SCAN+rVV10": 1.13, "optB88-vdW": 1.03, "RPBE": 1.07}, {"member": "δ-Ni₂Si(100)", "note": "On PET-MAD the molecule broke as it landed in 20 of 112 tries, so it probably also has a faster way to split than this one.", "rev-vdW-DF2": 1.24, "r²SCAN+rVV10": 1.18, "optB88-vdW": 1.29, "RPBE": 1.35}]}]}